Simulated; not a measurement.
{"formula": "Ti7Co6", "space_group": "R-3m", "property": "relaxed structure and formation energy", "method": {"name": "r²SCAN", "program": "dft", "known_error": "On magnetic metals in our tests, it missed measured formation enthalpies by 0.08 eV per atom and volumes by 2% on average. Its competing phases and elements may have used any of our builds. Put on one zero, their energies agreed within 0.13 meV per atom in nine of ten, but about one magnetic run in fifty ended in another state."}, "notes": ["A learned potential took the relaxation's first steps, and DFT finished it. No distortion of lower symmetry was looked for, except any that an order of spins or orbitals brings, so the crystal may be unstable against one.", "The hull is built from a list of measured and predicted phases of these elements, in the same method. Most of those were relaxed by a learned potential and then loosely by DFT, which in a few left the potential's cell as it was.", "In our tests the cohesive energies of 22 transition metals missed by 0.4 eV per atom on average, and a compound carries its elements' errors in proportion.", "The states at the Fermi level are averaged over about 0.1 eV.", "A label such as Ti1 counts that element's sites, in the structure's order.", "The formation energy is relative to ω-Ti (lower in r²SCAN than its usual form) and ferromagnetic fcc Co (lower in r²SCAN than its usual form).", "Our list of phases has no other structure of this formula, so none was compared.", "r²SCAN puts the magnetic metals Cr, Fe and Co too low in energy beside many of their compounds, so one that has been made can seem unstable, most of all where that element is among its competing phases. In our tests, the formation energies of CoSb, Co₂P, Zr₂Co, HfCo₂, FeGe, FeSi and Cr₃Si lay about 0.1 to 0.2 eV per atom above measured ones, but those of Pt's alloys with Cr or Fe (CrPt₃, FePt, FePt₃ and Fe₃Pt) lay about as far below."], "caution": "Some of these results are doubtful; see the notes after them.", "structure": {"cell": {"a": 4.916, "c": 24.657}, "sites": [["Ti", "3a", 0, 0, 0], ["Ti", "6c", 0, 0, 0.167], ["Ti", "6c", 0, 0, 0.3423], ["Ti", "6c", 0, 0, 0.4472], ["Co", "18h", 0.1642, 0.8358, 0.7448]], "relaxed_in": "r²SCAN", "before_relaxation": {"source": "a calculated one from the Open Quantum Materials Database", "space_group": "R-3m", "cell": {"a": 4.881, "c": 24.864}, "sites": [["Ti", "3a", 0, 0, 0], ["Ti", "6c", 0, 0, 0.1674], ["Ti", "6c", 0, 0, 0.3449], ["Ti", "6c", 0, 0, 0.4489], ["Co", "18h", 0.1638, 0.8362, 0.7445]]}}, "values": {"formation_energy_eV_per_atom": -0.219, "energy_above_hull_meV_per_atom": 157, "cohesive_energy_eV_per_atom": 4.92, "band_gap_eV": 0.0, "states_at_fermi_level_per_eV_per_atom": 0.79, "unenhanced_sommerfeld_coefficient_mJ_per_K2_per_mol_of_atoms": 1.85, "density_g_per_cm3": 6.65, "volume_Å3_per_atom": 13.23, "magnetic_order": "antiferromagnetic", "kind_of_order_is_decided_in_this_method": false, "net_moment_μB_per_formula_unit": 0.0, "dimensions_of_bonding": 3, "is_polar": false, "nearest_neighbours_Å": {"Ti–Co": 2.41, "Ti–Ti": 2.59}, "neighbours": {"Ti1": "6 Co at 2.41 Å and 6 Ti at 2.85 Å [icosahedron]", "Ti2": "6 Co (3 at 2.59 and 3 at 2.62 Å) and 9 Ti (3 at 2.84, 3 at 3.12 and 3 at 3.13 Å)", "Ti3": "9 Co (3 at 2.56 and 6 at 2.99 Å) and 7 Ti (1 at 2.59, 3 at 2.85 and 3 at 2.87 Å)", "Ti4": "8 Ti (2 at 2.59 to 2.60 and 6 at 3.12 to 3.13 Å) and 6 Co at 2.61 Å", "Co": "8 Ti (6 at 2.41 to 2.62 and 2 at 2.99 Å) and 4 Co (2 at 2.42 and 2 at 2.49 Å) [distorted icosahedron]"}, "lowest_mixture_of_other_formulas": [{"formula": "TiCo", "space_group": "Pm-3m", "share_of_atoms": 0.923, "formation_energy_eV_per_atom": -0.408, "structure_is_from": "the Materials Project"}, {"formula": "Ti", "share_of_atoms": 0.077}], "energy_above_that_mixture_meV_per_atom": 157}, "notes_on_the_results": {"notes": ["The relaxed crystal is itself among the listed phases, one from OQMD.", "The magnetic order is undecided, since the lowest states are too close to rank with confidence. DFT often gives a metal weak moments that the real one lacks, so this one's may not be real."]}, "run_times": {"relaxation_and_ground_state": ["The learned potential PET-OMat, first guess at the structure, which DFT may not use (13 atoms): 10 s on 4 vCPUs (Intel Xeon).", "r²SCAN single point, 14 runs (13 atoms): from 13 s (256 k-points, light settings) to 61 s (256 k-points, spin-polarised, light settings) on 4 vCPUs, summing to 8.1 min.", "r²SCAN single point, 55 runs (spin-polarised): from 18 s to 1.7 min (both of those: 13 atoms, 256 k-points, light settings) on 16 vCPUs, summing to 34 min.", "r²SCAN relaxation, 2 runs (256 k-points, spin-polarised): 32 s (13 atoms, 7 steps) and 63 s (26 atoms, 4 steps) on 16 vCPUs (AMD EPYC).", "r²SCAN single point, 3 runs (13 atoms, 256 k-points, spin-polarised, light settings): 4.9 to 9.2 min each on 4 vCPUs, summing to 21 min.", "r²SCAN single point, 4 runs (13 atoms, 256 k-points, spin-polarised, light settings): 47 s to 5.9 min each on 16 vCPUs (AMD EPYC), summing to 11 min.", "r²SCAN single point (13 atoms, 256 k-points, spin-polarised, light settings): 3.4 min on 32 vCPUs (AMD EPYC).", "r²SCAN single point with band energies (26 atoms, 256 k-points, bands at 88 k-points, spin-polarised): 59 s on 16 vCPUs (AMD EPYC).", "Together these used 17 vCPU-hours."]}}